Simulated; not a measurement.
{"material": "amorphous Si₀.₆Ho₀.₄O₁.₈ on monolayer MoTe₂", "family": "amorphous insulators on monolayer channels", "design": {"channel": "MoTe2", "host": "Si", "guest": "Ho", "share": 0.4, "nitrogen": 0}, "what": "one cell of amorphous Si₀.₆Ho₀.₄O₁.₈", "formula": "Ho16O72Si24", "method": "Quenched from the melt with the learned potential PET-MAD, which also gave the vibrations, and relaxed with its cell in r²SCAN (our DFT code). The gap with vibrations is from one snapshot, so its difference from the gap at rest is noisy. A gap is at Γ. It passes over one filled level for every 20 anions, and up to as many empty ones that are spread over fewer than ten atoms. The optical permittivity is from r²SCAN in VASP.", "check_against_measurements": {"summary": "This method failed its check, against 20 barriers for holes by photoemission on MoS₂ and WS₂ of one or more layers. A change of insulator was 1.31 eV off (root mean square), where 0.5 was allowed and predicting no change gives 1.28. The values were 1.0 eV off, and the worst, one each of TiO₂ and ZnO, 2.5 eV. Three changes of channel on silica were 0.95 eV off, against 0.57. Six conduction edges by internal photoemission were from 0.4 eV too low to 1.4 eV too high. These figures are from before hydrogen was tethered to the anions in the melt. The channel's gap, which the barrier for electrons subtracts, is unchecked, as are the density, the permittivity and the bonds.", "properties": {}}, "known_limit": "Where our DFT code holds a lanthanide's 4f shell in the core, it uses pslibrary's PAW files with an added f projector. That projector was set by agreement with VASP, so a repeat in VASP isn't wholly independent.", "caveats": ["The learned potential treated Ho as Y. DFT has Ho with its 4f shell in the core, so the edges leave out any 4f levels.", "By our own rule, a cell is partly crystallised if its cations' strongest Bragg peak is over half a perfect crystal's. Glassy ones have 0.15 to 0.4 of it, and some lie between.", "The hybrid's gaps of these glasses can miss those of real films by about 2 eV either way. Silica's is 9.9 eV against a measured 8.9 (Afanas'ev and Stesmans, 2000)."], "quench_ps": 13.8, "partly_crystallised": false, "density_g_cm3": 4.825, "optical_permittivity_zz": 2.812, "gap_ev": {"r2scan": 5.172, "hse06": 6.272, "dielectric_dependent_pbe0": 8.064, "dielectric_dependent_pbe0_with_vibrations": 7.738}, "cations": {"Ho": {"anions_around": 6.625, "median_bond_angstrom": 2.315}, "Si": {"anions_around": 4.0, "median_bond_angstrom": 1.627}}, "largest_force_left_ev_angstrom": 0.023, "structure_from_learned_potential": {"lattice_angstrom": [[11.623, 0.0, 0.0], [0.0, 11.623, 0.0], [0.0, 0.0, 11.623]], "sites_fractional": [["O", 0.1126, 0.1402, 0.3154], ["Ho", 0.6321, 0.9768, 0.1128], ["Ho", 0.0379, 0.8662, 0.9714], ["Ho", 0.5839, 0.2283, 0.6138], ["Si", 0.9069, 0.0692, 0.7604], ["O", 0.4579, 0.1338, 0.484], ["O", 0.9207, 0.1883, 0.4324], ["O", 0.5638, 0.1433, 0.8011], ["Si", 0.4289, 0.5741, 0.9947], ["O", 0.8069, 0.6151, 0.1956], ["O", 0.2311, 0.9651, 0.9343], ["Si", 0.3526, 0.3661, 0.6048], ["Ho", 0.7508, 0.1832, 0.3225], ["O", 0.3829, 0.2901, 0.7233], ["O", 0.0491, 0.5832, 0.6076], ["O", 0.189, 0.7271, 0.9668], ["O", 0.6981, 0.7221, 0.3741], ["O", 0.6371, 0.9469, 0.7003], ["O", 0.2604, 0.705, 0.6703], ["Ho", 0.5732, 0.7688, 0.8046], ["Si", 0.7466, 0.7432, 0.503], ["Si", 0.068, 0.2371, 0.6604], ["Ho", 0.6888, 0.47, 0.0927], ["Ho", 0.9879, 0.6343, 0.1754], ["O", 0.5905, 0.6124, 0.2006], ["O", 0.4808, 0.3884, 0.5644], ["Si", 0.0262, 0.6062, 0.7467], ["O", 0.6902, 0.8175, 0.1702], ["O", 0.8277, 0.493, 0.9652], ["Ho", 0.3189, 0.1014, 0.082], ["O", 0.9344, 0.694, 0.9762], ["Si", 0.2976, 0.1983, 0.7916], ["O", 0.057, 0.7435, 0.7598], ["O", 0.7682, 0.8782, 0.5238], ["O", 0.7167, 0.6775, 0.8783], ["O", 0.2547, 0.5242, 0.3018], ["Si", 0.6086, 0.3934, 0.3543], ["O", 0.8938, 0.5809, 0.7751], ["Si", 0.5148, 0.035, 0.4022], ["O", 0.3665, 0.5874, 0.1239], ["Si", 0.012, 0.2341, 0.3248], ["O", 0.6978, 0.3634, 0.2493], ["Si", 0.8391, 0.6199, 0.9037], ["Si", 0.3599, 0.6172, 0.6293], ["O", 0.9572, 0.2029, 0.7436], ["O", 0.0456, 0.6199, 0.3839], ["O", 0.033, 0.8019, 0.1602], ["O", 0.6044, 0.5152, 0.4179], ["Si", 0.3087, 0.8965, 0.2913], ["Si", 0.1865, 0.5906, 0.9462], ["O", 0.9647, 0.9783, 0.8423], ["O", 0.911, 0.2185, 0.9845], ["O", 0.4049, 0.9902, 0.329], ["O", 0.4779, 0.6991, 0.9653], ["O", 0.3043, 0.3736, 0.1368], ["Si", 0.2923, 0.9501, 0.8065], ["O", 0.9029, 0.0298, 0.6259], ["O", 0.0841, 0.79, 0.5432], ["O", 0.4775, 0.3856, 0.2901], ["O", 0.1058, 0.5417, 0.8429], ["O", 0.3983, 0.6385, 0.4998], ["O", 0.2896, 0.4899, 0.6293], ["O", 0.6751, 0.366, 0.7167], ["O", 0.2445, 0.9427, 0.1718], ["O", 0.6672, 0.6961, 0.6067], ["O", 0.9256, 0.2191, 0.2151], ["O", 0.7757, 0.1028, 0.8015], ["Ho", 0.1394, 0.4556, 0.4678], ["Si", 0.4047, 0.2989, 0.2054], ["Si", 0.2606, 0.5013, 0.1669], ["O", 0.6985, 0.0973, 0.535], ["O", 0.6414, 0.9462, 0.9172], ["O", 0.1957, 0.9126, 0.7107], ["O", 0.5197, 0.4722, 0.991], ["O", 0.4715, 0.6136, 0.7142], ["O", 0.4744, 0.2349, 0.1034], ["Ho", 0.3499, 0.8268, 0.0309], ["Si", 0.6512, 0.036, 0.8139], ["Si", 0.6983, 0.6968, 0.235], ["Si", 0.1517, 0.7912, 0.6655], ["O", 0.0507, 0.3633, 0.3387], ["O", 0.3673, 0.7773, 0.257], ["O", 0.3273, 0.2123, 0.9246], ["O", 0.6075, 0.0653, 0.3025], ["O", 0.15, 0.5358, 0.0802], ["O", 0.1713, 0.2341, 0.7533], ["O", 0.2699, 0.3027, 0.5137], ["O", 0.2125, 0.9255, 0.3869], ["O", 0.9953, 0.0306, 0.096], ["O", 0.873, 0.6858, 0.5141], ["Ho", 0.2686, 0.1247, 0.4291], ["Ho", 0.0617, 0.9532, 0.2637], ["Ho", 0.5139, 0.2921, 0.9225], ["Si", 0.9662, 0.0708, 0.5087], ["O", 0.6817, 0.3116, 0.9825], ["O", 0.3313, 0.0715, 0.7479], ["O", 0.0884, 0.129, 0.5638], ["O", 0.3141, 0.5393, 0.9192], ["O", 0.9625, 0.9725, 0.4158], ["O", 0.049, 0.3555, 0.5992], ["Ho", 0.612, 0.5164, 0.6138], ["Ho", 0.4412, 0.6118, 0.3239], ["O", 0.6472, 0.2935, 0.4421], ["O", 0.3976, 0.8637, 0.8287], ["Ho", 0.8154, 0.321, 0.8624], ["Si", 0.6699, 0.9656, 0.562], ["Si", 0.009, 0.678, 0.503], ["Si", 0.9039, 0.1381, 0.0941], ["O", 0.7761, 0.0952, 0.1366], ["O", 0.3323, 0.1977, 0.2648], ["O", 0.4495, 0.9787, 0.0683], ["O", 0.5563, 0.9307, 0.4866]]}, "structure_after_r2scan": {"lattice_angstrom": [[11.828, 0.07, -0.201], [0.07, 11.825, 0.035], [-0.201, 0.035, 10.99]], "sites_fractional": [["O", 0.1167, 0.1313, 0.3188], ["Ho", 0.6331, 0.974, 0.1138], ["Ho", 0.0408, 0.8674, 0.9759], ["Ho", 0.6016, 0.2281, 0.612], ["Si", 0.8986, 0.0763, 0.7687], ["O", 0.4636, 0.1342, 0.4884], ["O", 0.9238, 0.1868, 0.4308], ["O", 0.5588, 0.1443, 0.8051], ["Si", 0.4246, 0.5777, 0.9918], ["O", 0.8039, 0.6182, 0.1948], ["O", 0.2255, 0.9571, 0.9191], ["Si", 0.3556, 0.3648, 0.6184], ["Ho", 0.7522, 0.186, 0.3154], ["O", 0.3693, 0.2968, 0.7504], ["O", 0.0449, 0.5793, 0.6007], ["O", 0.1869, 0.7309, 0.9682], ["O", 0.6815, 0.7178, 0.3779], ["O", 0.6282, 0.9539, 0.6893], ["O", 0.2617, 0.7012, 0.657], ["Ho", 0.5725, 0.7682, 0.8081], ["Si", 0.7438, 0.7397, 0.509], ["Si", 0.0631, 0.238, 0.6714], ["Ho", 0.6871, 0.4831, 0.0786], ["Ho", 0.9814, 0.6332, 0.1667], ["O", 0.5908, 0.6138, 0.1908], ["O", 0.4841, 0.3784, 0.5838], ["Si", 0.0203, 0.6158, 0.7418], ["O", 0.6914, 0.8169, 0.1671], ["O", 0.8404, 0.493, 0.9631], ["Ho", 0.3318, 0.0946, 0.1095], ["O", 0.9306, 0.7001, 0.9725], ["Si", 0.2889, 0.1949, 0.8036], ["O", 0.0607, 0.7482, 0.7454], ["O", 0.7666, 0.8728, 0.5261], ["O", 0.7078, 0.662, 0.8926], ["O", 0.2633, 0.5252, 0.3182], ["Si", 0.6144, 0.3962, 0.35], ["O", 0.888, 0.5998, 0.7635], ["Si", 0.5146, 0.0471, 0.39], ["O", 0.3659, 0.5902, 0.1291], ["Si", 0.0176, 0.2262, 0.3221], ["O", 0.6986, 0.3711, 0.2392], ["Si", 0.838, 0.621, 0.9013], ["Si", 0.3653, 0.6138, 0.6379], ["O", 0.9473, 0.2071, 0.7439], ["O", 0.0337, 0.6004, 0.3671], ["O", 0.0332, 0.7969, 0.1684], ["O", 0.6145, 0.5117, 0.4242], ["Si", 0.3185, 0.897, 0.2992], ["Si", 0.1841, 0.5972, 0.9477], ["O", 0.954, 0.9822, 0.8538], ["O", 0.9011, 0.1972, 0.9711], ["O", 0.4015, 0.0083, 0.3101], ["O", 0.4725, 0.7018, 0.966], ["O", 0.3055, 0.3823, 0.1361], ["Si", 0.2875, 0.9515, 0.7879], ["O", 0.9001, 0.0325, 0.6287], ["O", 0.0846, 0.7753, 0.514], ["O", 0.4802, 0.3957, 0.2934], ["O", 0.096, 0.5486, 0.8451], ["O", 0.4276, 0.6268, 0.5132], ["O", 0.2964, 0.4903, 0.632], ["O", 0.6898, 0.3679, 0.7071], ["O", 0.2464, 0.9299, 0.1702], ["O", 0.6715, 0.6949, 0.6213], ["O", 0.9276, 0.216, 0.2072], ["O", 0.7644, 0.106, 0.7922], ["Ho", 0.1406, 0.4495, 0.4704], ["Si", 0.4018, 0.3075, 0.2139], ["Si", 0.2631, 0.5063, 0.1752], ["O", 0.7032, 0.0936, 0.5159], ["O", 0.643, 0.9432, 0.9148], ["O", 0.1982, 0.909, 0.6803], ["O", 0.5106, 0.4731, 0.9859], ["O", 0.4718, 0.6126, 0.7362], ["O", 0.4741, 0.2368, 0.1176], ["Ho", 0.3478, 0.8329, 0.0186], ["Si", 0.6454, 0.0371, 0.8099], ["Si", 0.6955, 0.6962, 0.2317], ["Si", 0.154, 0.7865, 0.6444], ["O", 0.0618, 0.3508, 0.3362], ["O", 0.3838, 0.7816, 0.2777], ["O", 0.3298, 0.1912, 0.9422], ["O", 0.6013, 0.0824, 0.2863], ["O", 0.151, 0.5421, 0.0859], ["O", 0.1601, 0.2319, 0.7788], ["O", 0.2708, 0.3005, 0.5257], ["O", 0.2314, 0.9295, 0.4033], ["O", 0.9966, 0.0214, 0.1042], ["O", 0.8703, 0.6856, 0.5028], ["Ho", 0.2714, 0.1273, 0.4452], ["Ho", 0.0731, 0.9428, 0.275], ["Ho", 0.5074, 0.2887, 0.9322], ["Si", 0.9684, 0.072, 0.513], ["O", 0.6782, 0.3223, 0.9771], ["O", 0.3154, 0.0779, 0.7325], ["O", 0.0873, 0.1301, 0.5751], ["O", 0.3076, 0.5481, 0.9131], ["O", 0.9673, 0.9727, 0.4191], ["O", 0.0518, 0.3557, 0.6061], ["Ho", 0.606, 0.519, 0.6218], ["Ho", 0.4537, 0.6139, 0.3254], ["O", 0.649, 0.2909, 0.4362], ["O", 0.397, 0.8706, 0.8145], ["Ho", 0.814, 0.3252, 0.8613], ["Si", 0.6711, 0.9657, 0.5482], ["Si", 0.0022, 0.6672, 0.4868], ["Si", 0.9035, 0.1243, 0.0921], ["O", 0.779, 0.0852, 0.1376], ["O", 0.3298, 0.2137, 0.2812], ["O", 0.4527, 0.9739, 0.0674], ["O", 0.5607, 0.9337, 0.4619]]}, "run_times": ["r²SCAN and HSE06 on the channel in our DFT code, 2 runs (3 to 12 atoms): 17 to 235 s each on 16 vCPUs (AMD EPYC, Intel Xeon).", "melt, quench and vibrations of the glass with PET-MAD, 6 runs (112 atoms): 2,403 to 2,603 s each on 4 vCPUs (AMD EPYC).", "r²SCAN relaxation of the glass in our DFT code, 6 runs (112 atoms): 119 to 552 s each on 16 vCPUs (AMD EPYC, Intel Xeon).", "levels of the glass in our DFT code, once with HSE06 and twice with dielectric-dependent PBE0, 6 runs (112 atoms): 223 to 451 s each on 16 vCPUs (AMD EPYC, Intel Xeon).", "melt and quench of the film with PET-MAD, 16 runs (166 atoms): 2,408 to 3,387 s each on 4 vCPUs (AMD EPYC).", "relaxation of the sheet on the film with PET-MAD and D3, 16 runs (202 atoms): 438 to 1,472 s each on 4 vCPUs (AMD EPYC).", "r²SCAN+rVV10 relaxation of the stack in our DFT code, 16 runs (202 atoms): 120 to 511 s each on 16 vCPUs (AMD EPYC, Intel Xeon)."]}